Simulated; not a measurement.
{"series": "dissociative adsorption, as the site changes (reaction: SnCl₄(g) → SnCl₃* + Cl*; crystal: Si; face: (001)-2×1; cover of the other sites: H)", "what_changes": "the site", "about": "These values are gathered from the members' own records, and the series may have further members that aren't given here. A pair of members is compared in the methods that have both. The methods disagree on it if two put it in opposite orders, each by more than any stated margin, and it's otherwise too close to tell if one is within that margin. Signs are counted likewise. A percentage is null where the mean size is within the margin. Agreement between methods doesn't show that they're right.", "quantities": [{"quantity": "the largest rise on the whole way from the reactants to the products, any desorption included, in eV", "methods_and_checks": [{"for": ["at neighbouring atoms of two dimers in one row (bare Si and bare Si)"], "about": "Plane-wave PAW DFT on slabs in the DFT code, with no zero-point terms. A learned potential proposed the structures, r²SCAN+rVV10 converged them, and any other method is a single point on those. This sort of step missed our check against measurements. Against 3 measured activation energies of hydrides' and HCl's sticking on Si(001) and Ge(001), with zero-point terms added and the lowest of our mechanisms for each, r²SCAN+rVV10 was off by 0.33 eV on average (98% of their mean size), and too low in each. On the same structures the error was 0.26 eV (77%) in HSE06-D3(BJ), 0.21 eV (62%) in rev-vdW-DF2, 0.19 eV (57%) in RPBE. An apparent activation energy of sticking is only a rough measure of the saddle's energy from the gas. RPBE has no dispersion term, so can put a state that dispersion binds, as it does a large adsorbed molecule, far too high. The methods' agreement is therefore also counted without it."}, {"for": ["at the two atoms of one dimer (bare Si and bare Si)"], "about": "Plane-wave PAW DFT on slabs in the DFT code, with no zero-point terms. A learned potential proposed the structures, r²SCAN+rVV10 converged them, and any other method is a single point on those. This sort of step missed our check against measurements. Against 3 measured activation energies of hydrides' and HCl's sticking on Si(001) and Ge(001), with zero-point terms added and the lowest of our mechanisms for each, r²SCAN+rVV10 was off by 0.33 eV on average (98% of their mean size), and too low in each. On the same structures the error was 0.26 eV (77%) in HSE06-D3(BJ), 0.21 eV (62%) in rev-vdW-DF2, 0.19 eV (57%) in RPBE. An apparent activation energy of sticking is only a rough measure of the saddle's energy from the gas. RPBE has no dispersion term, so can put a state that dispersion binds, as it does a large adsorbed molecule, far too high. The methods' agreement is therefore also counted without it. A value “on a cluster” is a hybrid's on the slab, corrected to the named method on a cluster that is cut from it, and so isn't independent of that hybrid's."}], "members": [{"member": "at neighbouring atoms of two dimers in one row (bare Si and bare Si)", "note": "No saddle was found.", "r²SCAN+rVV10": 0.0}, {"member": "at the two atoms of one dimer (bare Si and bare Si)", "note": "No saddle was found.", "r²SCAN+rVV10": 0.0}]}, {"quantity": "the reaction energy, in eV", "methods_and_checks": [{"for": ["at neighbouring atoms of two dimers in one row (bare Si and bare Si)"], "about": "Plane-wave PAW DFT on slabs in the DFT code, with no zero-point terms. A learned potential proposed the structures, r²SCAN+rVV10 converged them, and any other method is a single point on those. This sort of step missed our check against measurements. Against 3 measured activation energies of hydrides' and HCl's sticking on Si(001) and Ge(001), with zero-point terms added and the lowest of our mechanisms for each, r²SCAN+rVV10 was off by 0.33 eV on average (98% of their mean size), and too low in each. On the same structures the error was 0.26 eV (77%) in HSE06-D3(BJ), 0.21 eV (62%) in rev-vdW-DF2, 0.19 eV (57%) in RPBE. An apparent activation energy of sticking is only a rough measure of the saddle's energy from the gas. RPBE has no dispersion term, so can put a state that dispersion binds, as it does a large adsorbed molecule, far too high. The methods' agreement is therefore also counted without it."}, {"for": ["at the two atoms of one dimer (bare Si and bare Si)"], "about": "Plane-wave PAW DFT on slabs in the DFT code, with no zero-point terms. A learned potential proposed the structures, r²SCAN+rVV10 converged them, and any other method is a single point on those. This sort of step missed our check against measurements. Against 3 measured activation energies of hydrides' and HCl's sticking on Si(001) and Ge(001), with zero-point terms added and the lowest of our mechanisms for each, r²SCAN+rVV10 was off by 0.33 eV on average (98% of their mean size), and too low in each. On the same structures the error was 0.26 eV (77%) in HSE06-D3(BJ), 0.21 eV (62%) in rev-vdW-DF2, 0.19 eV (57%) in RPBE. An apparent activation energy of sticking is only a rough measure of the saddle's energy from the gas. RPBE has no dispersion term, so can put a state that dispersion binds, as it does a large adsorbed molecule, far too high. The methods' agreement is therefore also counted without it. A value “on a cluster” is a hybrid's on the slab, corrected to the named method on a cluster that is cut from it, and so isn't independent of that hybrid's."}], "members": [{"member": "at neighbouring atoms of two dimers in one row (bare Si and bare Si)", "r²SCAN+rVV10": -3.38, "HSE06-D3(BJ)": -3.67, "rev-vdW-DF2": -3.41, "RPBE": -2.42, "ωB97M-V": -3.82}, {"member": "at the two atoms of one dimer (bare Si and bare Si)", "r²SCAN+rVV10": -3.36, "HSE06-D3(BJ)": -3.63, "rev-vdW-DF2": -3.2, "RPBE": -2.22, "ωB97M-V on a cluster": -3.55}], "agreement": {"margin": 0.03, "all methods but RPBE and ωB97M-V on a cluster": {"on_each_member's_sign": {"agree": 2, "disagree": 0}, "on_each_pair's_order": {"agree": 0, "disagree": 0, "too_close_to_tell": 1}}, "all methods": {"on_each_member's_sign": {"agree": 2, "disagree": 0}, "on_each_pair's_order": {"agree": 0, "disagree": 0, "too_close_to_tell": 1}}, "HSE06-D3(BJ) against r²SCAN+rVV10": {"on_each_member's_sign": {"agree": 2, "disagree": 0}, "on_each_pair's_order": {"agree": 0, "disagree": 0, "too_close_to_tell": 1}, "mean_difference": -0.28, "mean_absolute_difference_as_percent_of_the_mean_size": 8.3, "mean_absolute_difference_in_changes_between_members_as_percent_of_their_mean_size": null}, "rev-vdW-DF2 against r²SCAN+rVV10": {"on_each_member's_sign": {"agree": 2, "disagree": 0}, "on_each_pair's_order": {"agree": 0, "disagree": 0, "too_close_to_tell": 1}, "mean_difference": 0.065, "mean_absolute_difference_as_percent_of_the_mean_size": 2.8, "mean_absolute_difference_in_changes_between_members_as_percent_of_their_mean_size": null}, "RPBE against r²SCAN+rVV10": {"on_each_member's_sign": {"agree": 2, "disagree": 0}, "on_each_pair's_order": {"agree": 0, "disagree": 0, "too_close_to_tell": 1}, "mean_difference": 1.05, "mean_absolute_difference_as_percent_of_the_mean_size": 31.2, "mean_absolute_difference_in_changes_between_members_as_percent_of_their_mean_size": null}}}]}